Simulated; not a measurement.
{"formula": "Cs3OF", "space_group": "P2_1/m", "property": "spin–orbit splittings at the band edges", "method": {"name": "r²SCAN with spin–orbit coupling", "program": "dft", "known_error": "In our tests on 11 semiconductors with no atom heavier than tellurium, r²SCAN's split-off energies were typically 5% under the measured ones (in Carrier and Wei, arXiv:cond-mat/0403409), while its gaps are usually too narrow, and its spin splittings have had only one test against measurement (Sakano et al., arXiv:1205.3005)."}, "notes": ["The bands, and so the gap, were made self-consistent with spin–orbit coupling, with no atom moved.", "The crystal has an inversion, which with time reversal keeps every level twofold, so no band's spins are split.", "Coordinates of k are in the reciprocal axes of the conventional cell.", "The remaining notes are on the crystal's structure and ground state.", "The gap in r²SCAN+rVV10 is typically 20 to 30% too narrow, by our tests."], "structure": {"cell": {"a": 7.508, "b": 4.283, "c": 9.25, "beta": 90.12}, "sites": [["Cs", "2e", 0.0896, 0.25, 0.3393], ["Cs", "2e", 0.4137, 0.25, 0.6762], ["Cs", "2e", 0.7773, 0.25, 0.0039], ["O", "2e", 0.0915, 0.25, 0.7739], ["F", "2e", 0.4229, 0.25, 0.1762]], "relaxed_in": "r²SCAN+rVV10", "starting_structure": "a calculated one from the Alexandria database"}, "values": {"r²SCAN_gap_without_the_coupling_eV": 1.91, "r²SCAN_gap_with_the_coupling_eV": 1.91, "valence_top_at": "near k = (0.48, 0.46, 0.25)", "conduction_bottom_at": "Γ", "valence_spin_splitting_meV": 0, "valence_spin_splitting_coefficient_α_eV_Å": 0, "conduction_spin_splitting_meV": 0, "conduction_spin_splitting_coefficient_α_eV_Å": 0}, "ground_state": {"method": "r²SCAN+rVV10", "program": "dft", "energy_above_hull_meV_per_atom": 38, "magnetic_order": "none"}, "notes_on_the_results": {"notes": ["Without the coupling, neither edge is a threefold level that lies clear of the other bands, so no split-off energy is given."]}, "run_times": {"this_property": ["r²SCAN single point, 2 runs (10 atoms): 10 s (36 k-points) and 27 s (120 k-points) on 4 vCPUs (Intel Xeon).", "r²SCAN single point with band energies (10 atoms, 36 k-points, bands at 85 k-points): 3 s on 16 vCPUs (AMD EPYC).", "r²SCAN single point with band energies (10 atoms, 36 k-points, bands at 20 k-points): 18 s on 4 vCPUs (Intel Xeon).", "r²SCAN+SOC single point with band energies (10 atoms, 36 k-points, with a search for the band edges over many further k-points): 20 s on 16 vCPUs (Intel Xeon).", "Together these used 9.8 vCPU-minutes."]}}